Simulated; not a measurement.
{"formula": "CaFe2Ti2(PO4)6", "space_group": "R3", "property": "relaxed structure and formation energy", "method": {"name": "r²SCAN", "program": "dft", "known_error": "On oxides and halides in our tests, it missed measured formation enthalpies by 0.07 eV per atom and volumes by 1% on average. Its competing phases and elements may have used any of our builds. Put on one zero, their energies agreed within 0.13 meV per atom in nine of ten, but about one magnetic run in fifty ended in another state."}, "notes": ["The hull is built from a list of measured and predicted phases of these elements, in the same method. Most of those were relaxed by a learned potential and then loosely by DFT, which in a few left the potential's cell as it was.", "In our tests the cohesive energies of 22 transition metals missed by 0.4 eV per atom on average, and a compound carries its elements' errors in proportion.", "A label such as Fe1 counts that element's sites, in the structure's order.", "r²SCAN can choose the wrong magnetic order, or give one to a crystal that really has none."], "caution": "Some of these results are doubtful; see the notes after them.", "values": {"formation_energy_eV_per_atom": -2.468, "energy_above_hull_meV_per_atom": 34, "cohesive_energy_eV_per_atom": 5.59, "band_gap_eV": 1.07, "gap_is_direct": false, "least_direct_gap_eV": 1.13, "density_g_per_cm3": 3.14, "volume_Å3_per_atom": 12.35, "magnetic_order": "ferromagnetic", "kind_of_order_is_decided_in_this_method": true, "net_moment_μB_per_formula_unit": 8.0, "dimensions_of_bonding": 3, "is_polar": true, "nearest_neighbours_Å": {"P–O": 1.51, "Fe–O": 1.85, "Ti–O": 1.87, "Ca–O": 2.37}, "neighbours": {"Ca": "6 O (3 at 2.37 and 3 at 2.45 Å) [6 more O at 3.27 to 3.29 Å]", "Fe1": "6 O (3 at 1.93 and 3 at 2.07 Å) [FeO₆ octahedron, angles 77 to 98°]", "Fe2": "6 O (3 at 1.85 and 3 at 1.86 Å) [FeO₆ octahedron]", "Ti1 and Ti2": "6 O at 1.87 to 2.02 Å [TiO₆ octahedron, angles 82 to 98°]", "P1 and P2": "4 O at 1.51 to 1.56 Å", "O1, O3 and O7": "1 P at 1.51 to 1.56 Å and 1 Fe at 1.85 to 1.93 Å (P–O–Fe 137 to 148°)", "O2": "1 P at 1.54 Å, 1 Ti at 2.02 Å (P–O–Ti 135°) and 1 Ca at 2.45 Å", "O4, O5 and O6": "1 P at 1.52 to 1.53 Å and 1 Ti at 1.87 to 1.96 Å (P–O–Ti 140 to 153°)", "O8": "1 P at 1.52 Å, 1 Fe at 2.07 Å (P–O–Fe 134°) and 1 Ca at 2.37 Å"}, "shortest_distances_of_other_pairs_Å": {"Ca–Ti": 3.25, "Ca–Fe": 3.28}, "lowest_mixture_of_other_formulas": [{"formula": "FePO4", "space_group": "P-1", "share_of_atoms": 0.343, "formation_energy_eV_per_atom": -2.113, "structure_is_from": "the Materials Project"}, {"formula": "CaTi4(PO4)6", "space_group": "R-3", "share_of_atoms": 0.333, "formation_energy_eV_per_atom": -2.848, "structure_is_from": "the Materials Project"}, {"formula": "TiP2O7", "space_group": "P2_1/c", "share_of_atoms": 0.191, "formation_energy_eV_per_atom": -2.691, "structure_is_by_analogy": true}, {"formula": "Ca2P2O7", "space_group": "P4_1", "share_of_atoms": 0.105, "formation_energy_eV_per_atom": -3.003}, {"formula": "O2", "space_group": "C2/m", "share_of_atoms": 0.029, "formation_energy_eV_per_atom": -0.028, "structure_is_from": "the Materials Project"}], "energy_above_that_mixture_meV_per_atom": 34}, "structure": {"cell": {"a": 8.219, "c": 22.167}, "sites": [["Ca", "3a", 0, 0, -0.0001], ["Fe", "3a", 0, 0, 0.1479], ["Fe", "3a", 0, 0, 0.6478], ["Ti", "3a", 0, 0, 0.3534], ["Ti", "3a", 0, 0, 0.8535], ["P", "9b", 0.0039, 0.2835, 0.7467], ["P", "9b", 0.0403, 0.661, 0.9181], ["O", "9b", 0.0261, 0.8125, 0.1921], ["O", "9b", -0.0333, 0.8005, 0.9131], ["O", "9b", 0.0859, 0.2135, 0.6957], ["O", "9b", 0.086, 0.2269, 0.3994], ["O", "9b", 0.1443, 0.4757, 0.4734], ["O", "9b", 0.1876, 0.7402, 0.9685], ["O", "9b", 0.206, 0.7499, 0.2666], ["O", "9b", 0.1454, 0.4924, 0.7495]], "relaxed_in": "r²SCAN", "before_relaxation": {"source": "a calculated one from the Materials Project", "space_group": "R3", "cell": {"a": 8.674, "c": 21.852}, "sites": [["Ca", "3a", 0, 0, 0], ["Fe", "3a", 0, 0, 0.1465], ["Fe", "3a", 0, 0, 0.6409], ["Ti", "3a", 0, 0, 0.3615], ["Ti", "3a", 0, 0, 0.8504], ["P", "9b", 0.004, 0.2895, 0.7472], ["P", "9b", 0.0465, 0.6674, 0.9167], ["O", "9b", 0.0178, 0.8174, 0.1916], ["O", "9b", 0.0246, 0.836, 0.9148], ["O", "9b", 0.0261, 0.2036, 0.6897], ["O", "9b", 0.0308, 0.1972, 0.4107], ["O", "9b", 0.1535, 0.4768, 0.4723], ["O", "9b", 0.1584, 0.6859, 0.9739], ["O", "9b", 0.1651, 0.6924, 0.2522], ["O", "9b", 0.1685, 0.478, 0.7508]]}}, "notes_on_the_results": {"notes": ["DFT reaches this structure both by itself and after a learned potential has taken the relaxation's first steps. No distortion of lower symmetry was looked for, except any that an order of spins or orbitals brings, so the crystal may be unstable against one.", "The crystal's relaxation moved far from the starting structure.", "Through its 6 O, Ca shares faces with 1 Fe and 1 Ti, and corners with 6 P. Through its 6 O, Fe1 shares a face with 1 Ca, and corners with 6 P. Through its 6 O, Fe2 shares corners with 6 P. Through its 6 O, Ti1 shares corners with 6 P. Through its 6 O, Ti2 shares a face with 1 Ca, and corners with 6 P. Through its 4 O, each P shares corners with 1 Ca, 2 Fe and 2 Ti.", "The formation energy is relative to fcc Ca, ferromagnetic bcc Fe, ω-Ti (lower in r²SCAN than its usual form), black P (measured enthalpies usually start from red P or else from white P, which lies higher) and O₂ molecules.", "The FePO₄ in the mixture lies 10 meV per atom below a measured form, which is in space group P3_121 (COD 1518115).", "No other structure of this formula was found to lie lower.", "The band gap runs from the top of the valence bands at a point near k = (0.44, −0.08, 0.62) in the majority spin to the bottom of the conduction bands at the zone-boundary point k = (0, 0.5, 1) in the other. The least direct gap within one spin lies at a point near k = (0.44, −0.08, 0.62). Here k is in the reciprocal axes of the conventional cell.", "Without a U, the gap in r²SCAN of a compound with moments on an open d shell can be several times too narrow."]}, "run_times": {"relaxation_and_ground_state": ["The learned potential PET-OMat, first guess at the structure, which DFT may not use (35 atoms): 17 s on 4 vCPUs (AMD EPYC).", "r²SCAN single point, 20 runs (spin-polarised): from 15 s (35 atoms, 25 k-points, light settings) to 2.8 min (70 atoms, 64 k-points) on 16 vCPUs, summing to 17 min.", "r²SCAN single point (35 atoms, 25 k-points, light settings): 16 s on 4 vCPUs (Intel Xeon).", "r²SCAN relaxation, 6 runs: from 25 s (35 atoms, 25 k-points, 8 steps) to 82 s (70 atoms, 12 k-points, spin-polarised, 6 steps) on 16 vCPUs (Intel Xeon), summing to 4.7 min.", "r²SCAN single point with band energies, 3 runs (35 atoms, 128 k-points, spin-polarised): from 76 s (bands at 45 k-points) to 2.4 min (bands at 44 k-points) on 16 vCPUs (Intel Xeon), summing to 5.5 min.", "Together these used 7.4 vCPU-hours."]}}